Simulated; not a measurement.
{"formula": "YF3", "space_group": "P6_3/m", "property": "point defect", "of": {"defect": "Zr on Y's site"}, "method": {"name": "HSE06 supercell at one k-point, with the atoms held where r²SCAN left them after a search in PBEsol, and corrected for its size", "program": "VASP 6.6.1, with our DFT code for the band gap and the permittivities, and pydefect 0.10.1 for the correction"}, "notes": ["Charges from +1 to −3 were calculated, in a supercell of 72 atoms whose images lie 10.2 Å apart. There, at one mean-value k-point, away from Γ, VASP relaxed 23 defect structures with PBEsol, and then, with r²SCAN, the best at each charge that the defect held. A relaxation stops, often at its first step in the second functional, once it is predicted to gain under 4 meV more in the first or 8 meV in the second, and that gain is counted. One that runs out of steps may have up to 50 meV left. The size correction (after Kumagai and Oba) uses a static permittivity of 6.4 to 9.0 by axis.", "VASP then ran HSE06 on five of the defect's structures and on the perfect cell, with the atoms held. Those are the states that were stable in r²SCAN or might become so, with any other spin that lay lowest in PBEsol but that neither of the two could hold, and the hybrid hasn't tested any other charge. The valence-band top is the perfect cell's highest level, moved by r²SCAN's step from its k-point to the true top, and the gap of 10.4 eV is HSE06's by our DFT code.", "Each charge's spin was chosen at a k-point that splits degenerate levels, and in PBEsol unless another came close there, so a higher one may be the true one. Only the nearest neighbours are listed, so longer bonds may be left out.", "The remaining notes are on the crystal's structure and ground state.", "The gap of a halide in r²SCAN is typically 25 to 35% too narrow, by our tests."], "caution": "Some of these results are doubtful; see the notes after them.", "structure": {"cell": {"a": 5.872, "c": 3.576}, "sites": [["Y", "2c", "1/3", "2/3", 0.25], ["F", "6h", 0.4053, 0.0855, 0.25]], "relaxed_in": "r²SCAN", "starting_structure": "a calculated one from the Open Quantum Materials Database"}, "values": {"host_band_gap_eV": 10.43, "stable_charges": [1, 0, -1, -2, -3], "transition_levels": [{"charges": "+1/0", "above_valence_band_eV": 7.54, "below_conduction_band_eV": 2.89}, {"charges": "0/-1", "above_valence_band_eV": 9.25, "below_conduction_band_eV": 1.18}, {"charges": "-1/-2", "above_valence_band_eV": 9.6, "below_conduction_band_eV": 0.83}, {"charges": "-2/-3", "above_valence_band_eV": 10.13, "below_conduction_band_eV": 0.3}]}, "ground_state": {"method": "r²SCAN", "program": "our DFT code", "energy_above_hull_meV_per_atom": 18, "magnetic_order": "none"}, "notes_on_the_results": {"notes": ["As the Fermi level rises through the gap, the defect's charge goes from +1 to 0, then −1, then −2, then −3. (+1/0) lies 7.54 eV above the valence-band top and 2.89 eV below the conduction-band bottom. (0/−1) lies 9.25 eV above the valence-band top and 1.18 eV below the conduction-band bottom. (−1/−2) lies 9.60 eV above the valence-band top and 0.83 eV below the conduction-band bottom. (−2/−3) lies 10.13 eV above the valence-band top and 0.30 eV below the conduction-band bottom.", "Counting from the valence-band top, the study from r²SCAN's energies, in the same gap, has (+1/0) at 7.63 eV; (0/−1) at 9.17 eV; (−1/−2) at 9.55 eV; (−2/−3) at 9.96 eV.", "At a charge of +1, it has 9 F at 2.15 to 2.21 Å, where Y had 9 F at 2.28 to 2.33 Å. At a charge of 0, with one unpaired electron and 95% of the atoms' spin on one Zr, it has 8 F at 2.16 to 2.30 Å, where Y had 9 F at 2.28 to 2.33 Å (of which 1 F is now 2.78 Å away). At a charge of −1, with two unpaired electrons and 84% of the atoms' spin on one Zr, it has 7 F at 2.21 to 2.47 Å, where Y had 9 F at 2.28 to 2.33 Å (of which 2 F are now 2.83 to 2.90 Å away), and lies 0.4 Å off the site. At a charge of −2, with one unpaired electron and 87% of the atoms' spin on one Zr, it has 6 F at 2.10 to 2.47 Å, where Y had 9 F at 2.28 to 2.33 Å (of which 3 F are now 2.82 to 3.19 Å away), and lies 0.7 Å off the site, and one F atom has moved 1.2 Å off its site. At a charge of −3, with two unpaired electrons and 81% of the atoms' spin on one Zr, it has 6 F at 2.27 to 2.47 Å, where Y had 9 F at 2.28 to 2.33 Å (of which 3 F are now 2.86 to 3.09 Å away), and lies 0.7 Å off the site, and one F atom has moved 1.0 Å off its site.", "Where Zr has a partly filled d or f shell, its levels are less sure, since its structures and spins come from semilocal functionals, and a hybrid too can misplace such a shell. That near the conduction-band bottom, and at so high a charge, (−2/−3) may not lie in the gap at all, given the error of the correction for the cell's size.", "In the study in r²SCAN, the last electron at a charge of −2 and −3 is bound hardly more deeply, if at all, than one that traps itself in the perfect crystal, which gains 0.99 eV with its self-interaction avoided. So it may belong or pass to the host, and those charges may not be stable. HSE06 often makes so wide a gap too narrow, by a few tenths of an eV or, in the widest, by over 2 eV, so levels may lie further from one edge or both than is given, and one just inside the true gap may be missed.", "The remaining notes are on the crystal's structure and ground state.", "The crystal lies 18 meV per atom above another structure of this formula, a measured one (COD 4124705) in space group Pnma."], "on_the_method": {"known_error": "Twenty donors' levels were 0.13 eV from measured ones on average, but the eight deeper than 0.1 eV were 0.3 off and the worst 1.2."}}, "run_times": {"this_property": ["Our DFT code, r²SCAN single point (8 atoms, 112 k-points): 5 s on 4 vCPUs (AMD EPYC).", "Our DFT code, HSE06 single point with band energies (8 atoms, 96 k-points, bands at 1 k-point): 14 s on 16 vCPUs (AMD EPYC).", "Our DFT code, r²SCAN single point with band energies (8 atoms, 200 k-points, bands at 4 k-points): 6 s on 4 vCPUs (AMD EPYC).", "Our DFT code, r²SCAN DFPT Γ-point phonons, permittivity and Born charges with their ground state (8 atoms, 112 k-points, further k-points of its own for the field's response): 13 s on 16 vCPUs (AMD EPYC).", "pydefect, finite-size charge corrections, 29 runs: 2 to 4 s each on 4 vCPUs, summing to 74 s.", "Its runs, timed or not, include those on the perfect crystal, and the semilocal search for the defect's structures."]}}